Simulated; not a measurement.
{"formula": "Li2SrOs2O7", "space_group": "I4/mmm", "property": "electric field gradients and quadrupole couplings", "method": {"name": "r²SCAN", "program": "dft", "known_error": "These runs use the DFT code's usual PAW data, as the ground state did."}, "notes": ["The gradients are for atoms at rest. Vzz is the tensor's principal value of largest size. A coupling is the size of eQVzz/h, for the isotope's tabulated quadrupole moment Q (Stone, IAEA, INDC(NDS)-0833, 2021). A site's number counts its element's sites in the structure's order.", "Spin–orbit coupling is left out, which can move the gradients at and beside Os. In our tests it moved some heavy elements' by next to nothing, and Bi's in Bi₂Se₃ by over half.", "We haven't compared a gradient at Os with measurement, so the known error doesn't cover it.", "The gradients are those of the magnetic state, whose order, uneven filling of the orbitals or slight distortion can give a site a gradient or an asymmetry that the structure's symmetry forbids. Where it makes a site's atoms differ, the largest is given. An NQR line leaves out the hyperfine field of that order, which would split it.", "The gradient at Os depends on how its open d shell is filled, which spin–orbit coupling, left out here, can change. In our tests on four salts of Fe with nearly degenerate d orbitals, the splittings were mostly 1.6 to 3 times too large.", "The remaining notes are on the crystal's structure and ground state.", "With spin–orbit coupling a gap in r²SCAN is usually too narrow, so it needn't be nearer the real one than the gap without.", "The magnetic orders were compared without spin–orbit coupling, which is strong on Os, and can change which is lowest.", "r²SCAN can choose the wrong magnetic order, or give one to a crystal that really has none."], "caution": "The crystal's structure or ground state is in some doubt; see the notes after the results.", "structure": {"cell": {"a": 3.859, "c": 17.935}, "sites": [["Li", "4d", 0, 0.5, 0.25], ["Sr", "2a", 0, 0, 0], ["Os", "4e", 0, 0, 0.3856], ["O", "2b", 0, 0, 0.5], ["O", "4e", 0, 0, 0.281], ["O", "8g", 0, 0.5, 0.108]], "relaxed_in": "r²SCAN", "starting_structure": "a calculated one, made by putting other elements into a structure from the Materials Project or the Crystallography Open Database and relaxing it with the learned potential PET-OMat"}, "values": {"sites": {"Li": {"Vzz_1e21_V_per_m2": 0.24, "asymmetry": 0.01, "isotope": "7Li", "quadrupole_coupling_size_MHz": 0.234, "highest_NQR_line_MHz": 0.117}, "Sr": {"Vzz_1e21_V_per_m2": 0.49, "asymmetry": 0.11, "isotope": "87Sr", "quadrupole_coupling_size_MHz": 3.63, "highest_NQR_line_MHz": 0.605}, "Os": {"Vzz_1e21_V_per_m2": -7.03, "asymmetry": 0.0, "Vzz_axis": "along c (towards a neighbouring O)", "isotope": "189Os", "quadrupole_coupling_size_MHz": 146, "highest_NQR_line_MHz": 73.1}, "O1": {"Vzz_1e21_V_per_m2": 8.95, "asymmetry": 0.0, "isotope": "17O", "quadrupole_coupling_size_MHz": 5.54, "highest_NQR_line_MHz": 1.66}, "O2": {"Vzz_1e21_V_per_m2": 7.84, "asymmetry": 0.03, "isotope": "17O", "quadrupole_coupling_size_MHz": 4.85, "highest_NQR_line_MHz": 1.46}, "O3": {"Vzz_1e21_V_per_m2": 10.0, "asymmetry": 0.1, "isotope": "17O", "quadrupole_coupling_size_MHz": 6.19, "highest_NQR_line_MHz": 1.85}}}, "ground_state": {"method": "r²SCAN", "program": "dft", "energy_above_hull_meV_per_atom": 32, "magnetic_order": "antiferromagnetic"}, "notes_on_the_results": {"notes": ["By Löwdin's projections in the DFT code, Os's d orbitals hold 5.77 electrons, and dxy + dx²−y² − (dxz + dyz)/2 − dz² is −0.07, with z along the axis of Vzz. These counts move charge from anions to cations, so they compare only between sites with like neighbours, and to about 0.03 electron. A positive imbalance makes Vzz more positive, but uneven p orbitals, which aren't counted, often outweigh it.", "The remaining notes are on the crystal's structure and ground state.", "Without a U, the gap in r²SCAN of a compound with moments on an open d shell can be several times too narrow."]}, "run_times": {"this_property": ["r²SCAN single point with electric field gradients (24 atoms, 189 k-points, spin-polarised): 80 s on 4 vCPUs (Intel Xeon).", "r²SCAN single point (24 atoms, 189 k-points, spin-polarised): 31 s on 16 vCPUs (Intel Xeon).", "Together these used 14 vCPU-minutes."]}}